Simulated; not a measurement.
{"formula": "K4Rh3IrO8", "space_group": "R-3m", "property": "electric field gradients and quadrupole couplings", "method": {"name": "r²SCAN", "program": "dft", "known_error": "These runs use's own PAW data, which differ from the ground state's."}, "notes": ["The gradients are for atoms at rest. Vzz is the tensor's principal value of largest size. A coupling is the size of eQVzz/h, for the isotope's tabulated quadrupole moment Q (Stone, IAEA, INDC(NDS)-0833, 2021). A site's number counts its element's sites in the structure's order.", "Spin–orbit coupling is left out, which can move the gradients at and beside Ir. In our tests it moved some heavy elements' by next to nothing, and Bi's in Bi₂Se₃ by over half.", "The remaining notes are on the crystal's structure and ground state.", "In our tests on compounds of Rh, Ir, Pd, Pt or Au with oxygen or a halogen, the gap in r²SCAN was typically 30 to 50% narrower than HSE06's, which may itself be too wide.", "With spin–orbit coupling a gap in r²SCAN is usually too narrow, so it needn't be nearer the real one than the gap without."], "structure": {"cell": {"a": 6.431, "c": 16.952}, "sites": [["K", "3a", 0, 0, 0], ["K", "9e", 0.5, 0, 0], ["Rh", "9d", 0.5, 0, 0.5], ["Ir", "3b", 0, 0, 0.5], ["O", "6c", 0, 0, 0.2235], ["O", "18h", 0.1672, 0.8328, 0.5558]], "relaxed_in": "r²SCAN", "starting_structure": "a calculated one from the Alexandria database"}, "values": {"sites": {"K1": {"Vzz_1e21_V_per_m2": -4.87, "asymmetry": 0.0, "isotope": "39K", "quadrupole_coupling_size_MHz": 7.11, "highest_NQR_line_MHz": 3.55}, "K2": {"Vzz_1e21_V_per_m2": -4.87, "asymmetry": 0.07, "isotope": "39K", "quadrupole_coupling_size_MHz": 7.1, "highest_NQR_line_MHz": 3.55}, "Rh": {"Vzz_1e21_V_per_m2": -1.31, "asymmetry": 0.44}, "Ir": {"Vzz_1e21_V_per_m2": 1.6, "asymmetry": 0.0, "Vzz_axis": "along c", "isotope": "191Ir", "quadrupole_coupling_size_MHz": 31.5, "highest_NQR_line_MHz": 15.7}, "O1": {"Vzz_1e21_V_per_m2": -5.62, "asymmetry": 0.0, "isotope": "17O", "quadrupole_coupling_size_MHz": 3.48, "highest_NQR_line_MHz": 1.04}, "O2": {"Vzz_1e21_V_per_m2": -5.96, "asymmetry": 0.11, "isotope": "17O", "quadrupole_coupling_size_MHz": 3.69, "highest_NQR_line_MHz": 1.1}}}, "ground_state": {"method": "r²SCAN", "program": "dft", "energy_above_hull_meV_per_atom": 13, "magnetic_order": "none"}, "notes_on_the_results": {"notes": ["By Löwdin's projections in the DFT code, Ir's d orbitals hold 7.37 electrons, and dxy + dx²−y² − (dxz + dyz)/2 − dz² is −0.42, with z along the axis of Vzz. These counts move charge from anions to cations, so they compare only between sites with like neighbours, and to about 0.03 electron. A positive imbalance makes Vzz more positive, but uneven p orbitals, which aren't counted, often outweigh it.", "The gradient at Ir is less sure than the known error says."]}, "run_times": {"this_property": ["r²SCAN single point with electric field gradients (16 atoms, 6×6×6 k-mesh): 23 s on 4 vCPUs (Intel Xeon).", "r²SCAN single point (16 atoms, 6×6×6 k-mesh): 21 s on 4 vCPUs (Intel Xeon).", "Together these used 2.9 vCPU-minutes."]}}